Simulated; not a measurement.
{"formula": "SrGe(BO3)2", "space_group": "R-3", "property": "phonon spectrum", "method": {"name": "harmonic phonons by finite displacements in r²SCAN", "program": "The DFT code for the forces and phonopy 4.13 for the interpolation, with our own scripts for the force constants and sums", "known_error": "In our tests of r²SCAN on insulators without moments, the highest optical frequency at Γ, without any longitudinal shift, was typically 1.3% from the measured one (91 crystals) and the entropy at 298 K 1.2% (62), with nine in ten within about 6 and 4%, but one soft polar mode was 30% too low."}, "notes": ["The force constants are from frozen waves at 8 distinct wavevectors, on a superlattice that is at least 15 Å across.", "The LO–TO splitting is from Born charges and ε∞ found by perturbation theory with r²SCAN.", "The optical frequencies at Γ are without the shift of the longitudinal modes.", "The sums over the modes are given whether or not the crystal survives to each temperature, and leave out anharmonicity and thermal expansion.", "An instability between the calculated wavevectors could be missed, as could a weak one to a uniform strain.", "The Debye temperature is that of a Debye spectrum with the same mean frequency, and can lie far from the usual one, which rests on the sound waves.", "The dispersion's lines are in the reciprocal axes of the conventional cell, and run from Γ up to the wave that doubles the primitive cell. A point with * is interpolated, which is least sure for the lowest branches, and can make a real mode imaginary. At ζ = 0 the longitudinal modes have their shift for that direction.", "Wavevectors q are in the reciprocal axes of the conventional cell.", "The remaining notes are on the crystal's structure and ground state.", "The gap in r²SCAN is typically 20 to 30% too narrow, by our tests."], "structure": {"cell": {"a": 4.78, "c": 16.407}, "sites": [["Sr", "3a", 0, 0, 0], ["Ge", "3b", 0, 0, 0.5], ["B", "6c", 0, 0, 0.2292], ["O", "18f", 0.02, 0.4158, 0.9008]], "relaxed_in": "r²SCAN", "starting_structure": "a calculated one, made by putting other elements into a structure from the Materials Project or the Crystallography Open Database and relaxing it with the learned potential PET-OMat"}, "values": {"has_imaginary_modes": false, "highest_frequency_cm-1": 1405, "optical_frequencies_at_gamma_cm-1": [130, 130, 161, 200, 200, 282, 282, 283, 321, 395, 396, 396, 404, 404, 449, 654, 654, 670, 670, 742, 758, 988, 994, 1234, 1234, 1245, 1245], "highest_longitudinal_frequency_at_gamma_cm-1": 1405, "frequencies_at_zone_boundary_cm-1": {"q = (0, 1/2, 1)": [81, 100, 123, 138, 184, 192, 235, 266, 271, 280, 306, 331, 377, 396, 420, 442, 449, 453, 625, 643, 660, 673, 748, 750, 972, 980, 1227, 1271, 1284, 1382], "q = (0, 0, 3/2)": [82, 82, 96, 96, 138, 178, 192, 192, 276, 291, 291, 322, 385, 385, 410, 410, 441, 452, 651, 651, 674, 674, 763, 801, 990, 995, 1227, 1227, 1253, 1253], "q = (1/2, 0, 1/2)": [93, 104, 127, 136, 177, 195, 240, 263, 272, 292, 294, 334, 374, 381, 415, 442, 450, 452, 623, 644, 664, 679, 747, 748, 972, 979, 1228, 1276, 1293, 1382]}, "dispersion_cm-1": {"(ζ, 0, 0)": {"ζ = 0": [0, 0, 0, 130, 148, 161, 200, 200, 282, 283, 304, 321, 395, 396, 404, 404, 449, 490, 654, 654, 670, 677, 742, 758, 988, 994, 1234, 1234, 1245, 1405], "ζ = 3/4": [78, 92, 113, 133, 151, 188, 201, 233, 269, 294, 307, 331, 382, 386, 410, 426, 439, 465, 638, 656, 661, 673, 751, 767, 981, 985, 1228, 1262, 1267, 1339], "ζ = 3/2": [81, 100, 123, 138, 184, 192, 235, 266, 271, 280, 306, 331, 377, 396, 420, 442, 449, 453, 625, 643, 660, 673, 748, 750, 972, 980, 1227, 1271, 1284, 1382]}, "(ζ, ζ, 0)": {"ζ = 0": [0, 0, 0, 130, 148, 161, 200, 200, 282, 283, 304, 321, 395, 396, 404, 404, 449, 490, 654, 654, 670, 677, 742, 758, 988, 994, 1234, 1234, 1245, 1405], "ζ = 1/3*": [96, 111, 134, 147, 202, 206, 250, 253, 286, 297, 297, 316, 386, 390, 393, 444, 444, 448, 632, 650, 653, 667, 747, 747, 974, 975, 1253, 1272, 1275, 1386], "ζ = 1/2": [81, 100, 123, 138, 184, 192, 235, 266, 271, 280, 306, 331, 377, 396, 420, 442, 449, 453, 625, 643, 660, 673, 748, 750, 972, 980, 1227, 1271, 1284, 1382]}, "(0, 0, ζ)": {"ζ = 0": [0, 0, 0, 130, 130, 200, 200, 217, 282, 282, 283, 322, 396, 396, 404, 404, 447, 449, 654, 654, 670, 670, 758, 805, 992, 994, 1234, 1234, 1245, 1245], "ζ = 3/4*": [49, 49, 85, 120, 120, 195, 195, 205, 279, 287, 287, 322, 388, 388, 409, 409, 444, 450, 652, 652, 673, 673, 760, 803, 991, 994, 1230, 1230, 1250, 1250], "ζ = 3/2": [82, 82, 96, 96, 138, 178, 192, 192, 276, 291, 291, 322, 385, 385, 410, 410, 441, 452, 651, 651, 674, 674, 763, 801, 990, 995, 1227, 1227, 1253, 1253]}}, "density_of_states": {"bin_width_cm-1": 100, "percent_of_modes": [5, 14, 15, 13, 13, 0, 13, 7, 0, 7, 0, 0, 10, 3, 0]}, "mean_frequency_cm-1": 540, "mean_frequency_by_element_cm-1": {"Sr": 132, "Ge": 282, "B": 907, "O": 528}, "debye_temperature_of_the_mean_frequency_K": 1036, "widest_gap_cm-1": 230, "branch_groups": [{"branches": 12, "range_cm-1": [0, 338], "kinetic_energy_percent": {"O": 53, "Sr": 25, "Ge": 18}}, {"branches": 6, "range_cm-1": [370, 490], "kinetic_energy_percent": {"O": 73, "B": 14, "Ge": 12}}, {"branches": 4, "range_cm-1": [623, 679], "kinetic_energy_percent": {"O": 89}}, {"branches": 2, "range_cm-1": [742, 805], "kinetic_energy_percent": {"B": 67, "O": 32}}, {"branches": 2, "range_cm-1": [972, 995], "kinetic_energy_percent": {"O": 99}}, {"branches": 4, "range_cm-1": [1225, 1405], "kinetic_energy_percent": {"B": 72, "O": 27}}], "zero_point_energy_meV_per_atom": 100.4, "vibrational_free_energy_meV_per_atom": {"50 K": 100, "100 K": 99, "200 K": 93, "298 K": 80, "600 K": 13, "1000 K": -127}, "vibrational_entropy_J_per_K_mol_atoms": {"50 K": 0.8, "100 K": 3.4, "200 K": 9.3, "298 K": 14.7, "600 K": 27.6, "1000 K": 39.0}, "isochoric_heat_capacity_J_per_K_mol_atoms": {"50 K": 2.0, "100 K": 5.7, "200 K": 11.7, "298 K": 15.4, "600 K": 21.0, "1000 K": 23.3}, "isochoric_specific_heat_at_298_K_J_per_g_K": 0.556, "mean_on_site_force_constant_N_per_m": {"Sr": 113, "Ge": 438, "B": 624, "O": 355}, "rms_displacement_along_one_axis_at_298_K_Å": {"Sr": 0.084, "Ge": 0.062, "B": 0.07, "O": 0.082}, "rms_displacement_along_one_axis_at_0_K_Å": {"Sr": 0.041, "Ge": 0.034, "B": 0.05, "O": 0.054}, "rms_displacement_by_axis_at_298_K_Å": {"Sr": {"c": 0.076, "perpendicular to c": 0.088}, "Ge": {"c": 0.072, "perpendicular to c": 0.056}, "B": {"c": 0.079, "perpendicular to c": 0.065}, "O": {"c": 0.096, "perpendicular to c": 0.074}}}, "ground_state": {"method": "r²SCAN", "program": "dft", "energy_above_hull_meV_per_atom": 14, "magnetic_order": "none"}, "notes_on_the_results": {"notes": ["The zone's boundary is listed only where a wave doubles the cell. The softest mode there has 68% of its kinetic energy on Sr, 15% on O and 14% on Ge, and moves the atoms mostly perpendicular to c. Sr moves furthest."]}, "run_times": {"this_property": ["r²SCAN single point, 51 runs: from 7 s (10 atoms, 128 k-points) to 25 s (20 atoms, 64 k-points) on 4 vCPUs (AMD EPYC), summing to 16 min.", "r²SCAN single point, 60 runs (40 atoms, 32 k-points): 8 to 19 s each on 16 vCPUs (AMD EPYC), summing to 15 min.", "r²SCAN DFPT permittivity and Born charges with their ground state (10 atoms, 98 k-points, further k-points of its own for the field's response): 9 s on 16 vCPUs (AMD EPYC).", "phonopy, phonon spectrum and thermal properties from given force constants (10 atoms): 6 s on 4 vCPUs (AMD EPYC).", "phonopy, phonon density of states from given force constants (10 atoms): 5 s on 4 vCPUs (AMD EPYC).", "phonopy, phonon dispersion from given force constants (10 atoms): 1 s on 4 vCPUs (AMD EPYC).", "Together these used 5.2 vCPU-hours."]}}